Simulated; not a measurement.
{"formula": "BaSrPt4Sn2", "space_group": "P-6m2", "property": "electric field gradients and quadrupole couplings", "method": {"name": "r²SCAN", "program": "dft", "known_error": "These runs use's own PAW data, which differ from the ground state's."}, "notes": ["The gradients are for atoms at rest. Vzz is the tensor's principal value of largest size. A coupling is the size of eQVzz/h, for the isotope's tabulated quadrupole moment Q (Stone, IAEA, INDC(NDS)-0833, 2021). A site's number counts its element's sites in the structure's order.", "Spin–orbit coupling is left out, which can move the gradients at and beside Pt and Sn. In our tests it moved some heavy elements' by next to nothing, and Bi's in Bi₂Se₃ by over half."], "caution": "Some of these results are doubtful; see the notes after them.", "structure": {"cell": {"a": 4.593, "c": 10.91}, "sites": [["Ba", "1a", 0, 0, 0], ["Sr", "1d", "1/3", "2/3", 0.5], ["Pt", "2g", 0, 0, 0.3062], ["Pt", "2h", "1/3", "2/3", 0.2117], ["Sn", "2i", "2/3", "1/3", 0.2586]], "relaxed_in": "r²SCAN", "starting_structure": "a calculated one from the Open Quantum Materials Database"}, "values": {"sites": {"Ba": {"Vzz_1e21_V_per_m2": -16.0, "asymmetry": 0.0, "isotope": "137Ba", "quadrupole_coupling_size_MHz": 91.5, "highest_NQR_line_MHz": 45.7}, "Sr": {"Vzz_1e21_V_per_m2": -7.09, "asymmetry": 0.0, "isotope": "87Sr", "quadrupole_coupling_size_MHz": 52.3, "highest_NQR_line_MHz": 8.71}, "Pt1": {"Vzz_1e21_V_per_m2": 19.6, "asymmetry": 0.0, "Vzz_axis": "along c"}, "Pt2": {"Vzz_1e21_V_per_m2": 22.5, "asymmetry": 0.0, "Vzz_axis": "along c"}, "Sn": {"Vzz_1e21_V_per_m2": 16.2, "asymmetry": 0.0}}}, "ground_state": {"method": "r²SCAN", "program": "dft", "energy_above_hull_meV_per_atom": 101, "magnetic_order": "none"}, "notes_on_the_results": {"notes": ["By Löwdin's projections in the DFT code, Pt1's d orbitals hold 9.15 electrons, and dxy + dx²−y² − (dxz + dyz)/2 − dz² is −0.16, with z along the axis of Vzz; Pt2's d orbitals hold 9.14 electrons, and dxy + dx²−y² − (dxz + dyz)/2 − dz² is −0.15, with z along the axis of Vzz. These counts move charge from anions to cations, so they compare only between sites with like neighbours, and to about 0.03 electron. A positive imbalance makes Vzz more positive, but uneven p orbitals, which aren't counted, often outweigh it.", "The gradient at Pt1 and Pt2 is what is left of large parts that cancel.", "At Ba, Sr and Sn, a coarser mesh of k-points may change the gradient by up to a quarter, or by 0.04 × 10²¹ V/m² where it is small.", "We haven't compared a gradient at Pt1 and Pt2 with measurement, so the known error doesn't cover it."]}, "run_times": {"this_property": ["r²SCAN single point with electric field gradients (8 atoms, 2,592 k-points): 2.3 min on 4 vCPUs (Intel Xeon).", "r²SCAN single point with electric field gradients on a coarser k-mesh as a check (8 atoms, 1,176 k-points): 24 s on 4 vCPUs (Intel Xeon).", "r²SCAN single point (8 atoms, 605 k-points): 44 s on 4 vCPUs (Intel Xeon).", "Together these used 14 vCPU-minutes."]}}